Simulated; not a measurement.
{"reaction": "MnCp(CO)2(SMe2) → MnCp(CO)2 + Me2S", "what": "Loss of SMe2 from dicarbonyl(cyclopentadienyl)(dimethyl sulfide)manganese as a neutral molecule, in the gas", "ligands": {"Cp": "cyclopentadienyl", "CO": "carbonyl", "SMe2": "dimethyl sulfide"}, "about": "Each species is calculated as one uncharged molecule in vacuum, in its lowest form found, whatever its form in a real solid, liquid or vapour. Molecules are chosen to fill series, and some have never been made.", "series": ["Loss of L from MnCp(CO)2L as a neutral molecule, in the gas"], "method": {"program": "The DFT code, in Gaussian basis sets, with all electrons and scalar relativity (X2C).", "structures": "Shapes, conformers and spins were searched with the learned potential OrbMol-v2. The lowest few of each spin were then relaxed in PBE0-D3(BJ), which also gave the harmonic vibrations. That used x2c-TZVPPall on C and H, and the energies' basis on other atoms.", "energies": "Single points on those structures, each with a search for lower electronic states, in x2c-TZVPPall (quadruple zeta from K on) with added diffuse functions, and with no counterpoise correction. Open shells are unrestricted, and so is a singlet where that lowers it. Each species has the spin that is lowest in ωB97M-V, which is the main method. ωB97M(2) is a double hybrid. Its second-order term can fail badly for a partly filled d shell, above all in the first row.", "CCSD(T)": "On restricted Hartree–Fock orbitals, in x2c-TZVPPall, plus MP2's change on going to x2c-QZVPPall with added diffuse functions. Hf to Hg instead have cc-pwCVTZ-PP and cc-pwCVQZ-PP, with core potentials. The valence is correlated, with any shells just under it, and the rest is frozen. It isn't extrapolated to a complete basis.", "thermal_terms": "An ideal gas at 1 bar, of rigid rotors with PBE0-D3(BJ)'s unscaled harmonic vibrations. The entropy of modes under about 100 cm⁻¹ is damped by Grimme's formula. Only one conformer counts, so entropies and free energies of floppy molecules are rough. All the methods share these terms, and the spin–orbit shift.", "charges_and_bond_orders": "Intrinsic charges and spin populations come from the DFT code's own form of intrinsic atomic orbitals, and bond orders are Wiberg–Mayer indices in similar orbitals.", "spin_orbit_coupling": "Only degenerate radicals' first-order lowering is counted, from their PBE0 orbitals, or for a free atom from the DFT code's built-in PBE atom."}, "check_against_measurements": "On 25 measured binding enthalpies of neutral ligands (mostly CO on transition metals, and amines and ethers on group 13), ωB97M-V is off by a mean of 13 kJ/mol (12%), and misses the marks that were set beforehand. Its changes between like molecules are 52% off, and 23 of the 27 clear ones have the right sign. The other methods' mean errors are PBE0-D3(BJ) 14% (a miss), r²SCAN-D4 17% (a miss), ωB97M(2) 27% (a miss), CCSD(T) 9.9% on 18. CCSD(T)'s leaves out 2 cases with a free Cu atom or opposed spins, withheld by a rule made after this check showed that such values can be far off.", "check_of_the_search": "Of 139 random reactions that were searched again, with 2.5 times the effort and other random starts, 0 of 263 species and 2 of 32 saddles came out over 4 kJ/mol lower. The largest fall in a barrier was 41 kJ/mol (13%). The reaction enthalpies moved by a mean of 0.1 kJ/mol (0.04%). That leaves out 1 whose repeat hadn't ended.", "doubts": ["Some of these results are doubtful; see the notes after them."], "products_less_reactants": {"enthalpy_at_298_K_kJ_per_mol": {"ωB97M-V": 122.7, "PBE0-D3(BJ)": 124.8, "r²SCAN-D4": 153.4, "ωB97M(2)": 240.5, "CCSD(T)": 166.7}, "agreement": "The 5 values agree on its sign. They span 118 kJ/mol, or 96% of ωB97M-V's.", "its_parts_kJ_per_mol": {"ωB97M-V electronic energy": 132.1, "spin–orbit shift": 0.0, "PBE0-D3(BJ) zero-point energy": -11.5, "heating to 298 K": 2.1}, "PBE0-D3(BJ)_entropy_at_298_K_J_per_mol_K": 200, "ωB97M-V_Gibbs_energy_at_1_bar_kJ_per_mol": {"298 K": 63, "500 K": 22, "700 K": -19}, "D3(BJ)_dispersion's_part_of_PBE0's_value_kJ_per_mol": 26.7}, "the_broken_bond_in_PBE0-D3(BJ)": {"ligand": "SMe2", "distances_Å": {"Mn–S": 2.244}, "bond_order": 0.5, "relaxed_force_constant_N_per_m": 139, "ligand's_intrinsic_charge_e": 0.27, "ligand's_Bader_charge_e": 0.11, "electronic_energy_to_part_the_unrelaxed_fragments_kJ_per_mol": 177, "their_relaxation_afterwards_kJ_per_mol": {"the rest": -43, "the ligand": -1}}, "ceilings_on_the_rate": {"method": "A rough ceiling, as no path was searched: the equilibrium constant, times the rate at which the two products would rejoin if every collision of hard spheres 5 Å across did so, and at most kT/h. A barrier to rejoining, a change of spin or the need to line up makes the real rate lower, perhaps by powers of ten. It's the forward rate alone, in the high-pressure limit, so a small molecule at a reactor's pressure can be far slower, and a surface far faster. The rates aren't checked against measurements, and an error of 10 kJ/mol changes one 8-fold at 300 °C. The methods share their entropies, whose error can be tenfold too, and isn't in the spread.", "200 °C": {"log10_of_the_rate_per_s": {"ωB97M-V": 6.8, "PBE0-D3(BJ)": 6.5, "r²SCAN-D4": 3.4, "ωB97M(2)": -6.2, "CCSD(T)": 1.9}, "spread_across_methods_in_powers_of_ten": 13.0, "in_ωB97M-V": {"set_by": "the products' parting", "ΔH_kJ_per_mol": 121, "log10_of_the_prefactor_of_exp(−ΔH/RT)_per_s": 20.1}}, "300 °C": {"log10_of_the_rate_per_s": {"ωB97M-V": 9.1, "PBE0-D3(BJ)": 8.9, "r²SCAN-D4": 6.3, "ωB97M(2)": -1.6, "CCSD(T)": 5.1}, "spread_across_methods_in_powers_of_ten": 10.7, "in_ωB97M-V": {"set_by": "the products' parting", "ΔH_kJ_per_mol": 120, "log10_of_the_prefactor_of_exp(−ΔH/RT)_per_s": 20.0}}, "400 °C": {"log10_of_the_rate_per_s": {"ωB97M-V": 10.7, "PBE0-D3(BJ)": 10.6, "r²SCAN-D4": 8.3, "ωB97M(2)": 1.6, "CCSD(T)": 7.3}, "spread_across_methods_in_powers_of_ten": 9.1, "in_ωB97M-V": {"set_by": "the products' parting", "ΔH_kJ_per_mol": 119, "log10_of_the_prefactor_of_exp(−ΔH/RT)_per_s": 19.9}}}, "species": [{"species": "MnCp(CO)2(SMe2)", "name": "dicarbonyl(cyclopentadienyl)(dimethyl sulfide)manganese", "formula": "C9H11MnO2S", "spin": "singlet", "spins_tried": ["singlet", "triplet", "quintet"], "starts_relaxed": {"by the learned potential": 74, "by DFT, until clearly higher": 8}, "in_PBE0-D3(BJ)": {"bonds_to_the_centre": [{"ligand": "Cp", "count": 1, "binds": "by 5 of its 5 possible donor atoms", "distances_Å": {"Mn–C": [2.108, 2.111, 2.138, 2.141, 2.147]}, "sum_of_those_bonds'_orders": 1.3, "ligand's_intrinsic_charge_e": -0.36}, {"ligand": "CO", "count": 2, "distances_Å": {"Mn–C": 1.762}, "bond_order": 1.1, "relaxed_force_constant_N_per_m": 347, "ligand's_intrinsic_charge_e": -0.2}, {"ligand": "SMe2", "count": 1, "distances_Å": {"Mn–S": 2.244}, "bond_order": 0.5, "relaxed_force_constant_N_per_m": 139, "ligand's_intrinsic_charge_e": 0.27}], "angles_degrees": {"C–Mn–C": [92], "C–Mn–Cp": [123, 124], "C–Mn–S": [93, 94], "Cp–Mn–S": [121]}, "centre's_charge_e": {"intrinsic": 0.5, "Bader": 0.9}, "dipole_moment_D": 3.5, "highest_filled_level_eV": -5.74, "orbital_gap_eV": 5.4, "zero_point_energy_kJ_per_mol": 476.1, "entropy_at_298_K_J_per_mol_K": 494, "strongest_harmonic_infrared_bands_[cm⁻¹,km/mol]": [[621, 67], [647, 65], [693, 58], [2000, 1007], [2051, 842]], "atoms_Å": "Mn 0.000 0.000 0.000; C 0.398 2.069 0.127; C 0.574 1.493 1.419; C -0.667 0.942 1.810; C -1.613 1.168 0.785; C -0.944 1.867 -0.261; H 1.156 2.571 -0.452; H 1.485 1.488 1.995; H -0.860 0.416 2.733; H -2.650 0.872 0.796; H -1.386 2.189 -1.190; C -0.751 -0.590 -1.481; O -1.254 -0.923 -2.462; C 1.617 -0.365 -0.587; O 2.687 -0.565 -0.967; C 1.169 -2.233 2.136; S -0.245 -1.966 1.055; C 0.046 -3.330 -0.077; H 1.078 -3.200 2.633; H 1.159 -1.440 2.882; H 2.096 -2.179 1.567; H 1.004 -3.207 -0.581; H -0.755 -3.317 -0.814; H 0.022 -4.270 0.473"}}, {"species": "MnCp(CO)2", "name": "dicarbonyl(cyclopentadienyl)manganese", "formula": "C7H5MnO2", "spin": "triplet", "⟨S²⟩_in_ωB97M-V": 2.038, "spins_tried": ["singlet", "triplet", "quintet"], "electronic_energies_of_other_low_spins_over_this_one_kJ_per_mol": {"broken-symmetry singlet (a mixture of spins, with ⟨S²⟩ = 0.27 in ωB97M-V)": {"ωB97M-V": 22.6, "PBE0-D3(BJ)": 28.7, "r²SCAN-D4": 14.8, "ωB97M(2)": -17.4}}, "starts_relaxed": {"by the learned potential": 78, "by DFT, until clearly higher": 3}, "in_PBE0-D3(BJ)": {"bonds_to_the_centre": [{"ligand": "Cp", "count": 1, "binds": "by 5 of its 5 possible donor atoms", "distances_Å": {"Mn–C": [2.129, 2.13, 2.175, 2.175, 2.177]}, "sum_of_those_bonds'_orders": 1.15, "ligand's_intrinsic_charge_e": -0.43}, {"ligand": "CO", "count": 1, "distances_Å": {"Mn–C": 1.814}, "bond_order": 0.99, "relaxed_force_constant_N_per_m": 247, "ligand's_intrinsic_charge_e": -0.15}, {"ligand": "CO", "count": 1, "distances_Å": {"Mn–C": 1.826}, "bond_order": 0.97, "relaxed_force_constant_N_per_m": 238, "ligand's_intrinsic_charge_e": -0.15}], "angles_degrees": {"C–Mn–C": [102], "C–Mn–Cp": [128, 129]}, "centre's_charge_e": {"intrinsic": 0.73, "Bader": 0.96}, "centre's_intrinsic_spin_population": 1.99, "dipole_moment_D": 2.12, "highest_filled_level_eV": -5.94, "orbital_gap_eV": 3.37, "zero_point_energy_kJ_per_mol": 265.8, "entropy_at_298_K_J_per_mol_K": 411, "strongest_harmonic_infrared_bands_[cm⁻¹,km/mol]": [[560, 95], [634, 60], [828, 60], [2018, 1912], [2112, 825]], "atoms_Å": "Mn 0.000 0.000 0.000; C -0.687 -1.581 1.326; C 0.251 -2.077 0.394; C 1.490 -1.394 0.613; C 1.300 -0.486 1.677; C -0.050 -0.577 2.096; H -1.722 -1.875 1.408; H 0.080 -2.856 -0.333; H 2.410 -1.571 0.079; H 2.036 0.197 2.072; H -0.509 0.004 2.881; C 0.334 -0.009 -1.783; O 0.580 -0.080 -2.898; C -0.917 1.564 0.215; O -1.496 2.531 0.409"}}, {"species": "Me2S", "name": "dimethyl sulfide", "formula": "C2H6S", "smiles": "CSC", "spin": "singlet"}], "notes_on_the_results": {"doubts": ["ωB97M-V's reaction energy is 44 kJ/mol below CCSD(T)'s 176 (both electronic), so the main value is unsure.", "The reaction energy by ωB97M(2) lies 87 kJ/mol outside the range of ωB97M-V, PBE0-D3(BJ) and r²SCAN-D4. Either side may be wrong, as where one determinant describes a species badly.", "The methods disagree on the spin of MnCp(CO)2: the broken-symmetry singlet (a mixture of spins, with ⟨S²⟩ = 0.27 in ωB97M-V) is lower in ωB97M(2). Every value is for the triplet."]}, "run_times": ["search over shapes, conformers and spins, with the learned potential OrbMol-v2, 3 runs (9 to 24 atoms): 14 to 524 s each on 4 vCPUs (AMD EPYC).", "PBE0-D3(BJ) relaxations and vibrations, in the DFT code (24 atoms): 2,036 s on 16 vCPUs (AMD EPYC).", "single points in four functionals, with PBE0's charges and bond orders, in the DFT code (24 atoms): 463 s on 16 vCPUs (AMD EPYC).", "PBE0-D3(BJ) relaxations and vibrations, in the DFT code (15 atoms): 1,215 s on 8 vCPUs (AMD EPYC).", "single points in four functionals, with PBE0's charges and bond orders, in the DFT code, 2 runs (15 atoms): 337 to 464 s each on 8 vCPUs (AMD EPYC).", "PBE0-D3(BJ) relaxations and vibrations, in the DFT code (9 atoms): 12 s on 4 vCPUs (AMD EPYC).", "single points in four functionals, with PBE0's charges and bond orders, in the DFT code (9 atoms): 29 s on 4 vCPUs (AMD EPYC).", "CCSD(T) in a triple-zeta basis, and MP2 in a quadruple-zeta one, in the DFT code, 2 runs (15 to 24 atoms): 53 to 142 s each on one H200.", "CCSD(T) in a triple-zeta basis, and MP2 in a quadruple-zeta one, in the DFT code (9 atoms): 10 s on 8 vCPUs (AMD EPYC).", "PBE0-D3(BJ) single points of the two unrelaxed fragments, in the DFT code (15 atoms): 26 s on 8 vCPUs (AMD EPYC)."]}